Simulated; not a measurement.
{"formula": "Cs2MnSnO4", "space_group": "I-4", "property": "effective masses", "method": {"name": "r²SCAN+U without spin–orbit coupling or phonons, as the bare bands' conductivity masses, averaged over each edge's carriers at 300 K", "program": "The DFT code and BoltzTraP2 26.3.1"}, "notes": ["A carrier's mass is the harmonic mean over directions.", "The distance to the next band is the least at one k-point, among the states within 0.1 eV of the edge.", "The masses are averaged over magnetic domains.", "The moments are held in their order, which a real crystal may have lost at 300 K. Another order, even of nearly the same energy, can halve or double a heavy mass.", "These masses can depend strongly on the U, and with the same U two codes differed by a quarter in one of our tests. Real carriers in such a crystal may hop as small polarons, which are left out.", "The remaining notes are on the crystal's structure and ground state.", "In our tests on oxides of divalent Mn or Ni, the gap in r²SCAN with a U was mostly too narrow, by up to 1.8 eV.", "r²SCAN+U can choose the wrong magnetic order, or give one to a crystal that really has none."], "caution": "Some of these results are doubtful; see the notes after them.", "values": {"electron_mass_mₑ": 0.42, "electron_masses_by_direction_mₑ": {"in the ab plane": 0.42, "along c": 0.4}, "electron_density_of_states_mass_mₑ": 0.41, "effective_density_of_conduction_states_at_300_K_per_cm3": 6.5e+18, "distance_to_the_next_conduction_band_of_its_spin_eV": 1.35, "hole_mass_mₑ": 5.9, "hole_masses_by_direction_mₑ": {"in the ab plane": 8.1, "along c": 3.9}, "hole_density_of_states_mass_mₑ": 6.2, "effective_density_of_valence_states_at_300_K_per_cm3": 3.9e+20, "distance_to_the_next_valence_band_of_its_spin_eV": 0.34}, "structure": {"cell": {"a": 6.256, "c": 8.334}, "sites": [["Cs", "2a", 0, 0, 0], ["Cs", "2c", 0, 0.5, 0.25], ["Mn", "2b", 0, 0, 0.5], ["Sn", "2d", 0, 0.5, 0.75], ["O", "8g", 0.1109, 0.2605, 0.6224]], "relaxed_in": "r²SCAN+U (U = 1.7 eV on Mn)", "starting_structure": "a calculated one from the Alexandria database"}, "ground_state": {"method": "r²SCAN+U", "program": "dft", "energy_above_hull_meV_per_atom": 31, "magnetic_order": "antiferromagnetic"}, "notes_on_the_results": {"notes": ["The magnetic cell is twice as large as the crystal's primitive cell. That folds the bands, so the next band can be the same one, brought from another wavevector."], "on_the_method": {"known_error": "We have no test on magnets or on bands as narrow as its holes', whose masses depend strongly on the functional and the U, and whose real carriers often hop as small polarons."}}, "run_times": {"this_property": ["r²SCAN+U single point with band energies, 7 runs (16 atoms, 108 k-points, spin-polarised): from 17 s (bands at 1 k-point) to 2.8 min (bands at 320 k-points) on 16 vCPUs, summing to 8.9 min.", "BoltzTraP2, band interpolation and Boltzmann transport (16 atoms, 8 bands, 380 irreducible k-points): 14 s on 4 vCPUs (AMD EPYC).", "Together these used 2.4 vCPU-hours."]}}